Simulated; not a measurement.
{"formula": "Y4ZnSb", "space_group": "F-43m", "property": "Bader charges", "method": {"name": "r²SCAN, with Bader's analysis of the density", "program": "our DFT code", "known_error": "In our tests on over 100 crystals, our DFT code's and VASP's mean charges of an element differed by 0.01 e in the median, and by about 0.3 e at most, in perchlorates, where our DFT code's match a calculation with all the electrons."}, "notes": ["Sites are numbered by element in the order of the structure's list, and are given only where an element's atoms differ by 0.05 e or more.", "A Bader charge is not an oxidation state: in a salt it's usually smaller, and in an alloy it also counts how the atoms share the space.", "Our own script averages the atoms' charges, and gives any maximum of the density on a bond between two like atoms of a non-metal or metalloid to those atoms.", "Electrons between the atoms, as in an electride, count as an atom's unless the density has a maximum there.", "The values leave out spin–orbit coupling."], "caution": "The crystal's structure or ground state is in some doubt; see the notes after the results.", "structure": {"cell": {"a": 13.906}, "sites": [["Y", "16e", 0.1181, 0.1181, 0.1181], ["Y", "24f", 0.3111, 0, 0], ["Y", "24g", 0.5631, 0.25, 0.25], ["Zn", "16e", 0.9021, 0.9021, 0.9021], ["Sb", "16e", 0.3476, 0.3476, 0.3476]], "relaxed_in": "r²SCAN", "starting_structure": "a calculated one from the Alexandria database"}, "values": {"mean_charges_e": {"Y": 1.16, "Zn": -2.2, "Sb": -2.06}, "charges_of_unlike_sites_e": {"Y1": 1.3, "Y2": 1.18, "Y3": 1.04}, "mean_basin_volumes_Å3": {"Y": 21.8, "Zn": 35.9, "Sb": 40.7}, "electrons_outside_the_atoms_per_formula_unit": 0.37}, "ground_state": {"method": "r²SCAN", "program": "our DFT code", "energy_above_hull_meV_per_atom": 80, "magnetic_order": "ferromagnetic"}, "notes_on_the_results": {"notes": ["The density has maxima away from the nuclei, whose 0.37 electrons per formula unit belong to no atom.", "The basins leave out 2% of the cell, where the density is under 0.001 electrons per bohr³ or belongs to no atom.", "The remaining notes are on the crystal's structure and ground state.", "DFT often gives a metal weak moments that the real one lacks, so this one's may not be real."]}, "run_times": {"this_property": ["Our DFT code, r²SCAN single point with Bader charges (24 atoms, 128 k-points, spin-polarised): 2.8 min on 16 vCPUs (Intel Xeon)."]}}